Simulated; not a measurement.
{"formula": "Au2GaSb", "space_group": "R3m", "property": "plasma frequency and Fermi velocity", "method": {"name": "r²SCAN", "program": "The DFT code and BoltzTraP2 26.3.1", "known_error": "In our tests on 28 metals, its plasma frequencies missed the measured ones by 13% in the median and were mostly too high, most of all in the magnets Fe and FeSn, at 1.7 and 2.6 times the measured."}, "notes": ["BoltzTraP2 interpolated the bands from 266 irreducible k-points. The sums over the Fermi surface are at 300 K, without spin–orbit coupling. The plasma frequency is Drude's, unscreened. All electrons are taken to have one mean free path λ, which isn't calculated. Correlations that make electrons heavier are left out."], "values": {"plasma_frequency_eV": 7.05, "rms_fermi_velocity_1e5_m_per_s": 10.8, "resistivity_times_mean_free_path_1e-16_ohm_m2": 11.1, "lowest_plasma_frequency_eV": 6.64, "highest_plasma_frequency_eV": 7.25, "resistivity_times_mean_free_path_along_best_axis_1e-16_ohm_m2": 10.6, "resistivity_times_mean_free_path_along_worst_axis_1e-16_ohm_m2": 12.2}, "structure": {"cell": {"a": 3.931, "c": 19.135}, "sites": [["Au", "3a", 0, 0, 0], ["Au", "3a", 0, 0, 0.1481], ["Ga", "3a", 0, 0, 0.4049], ["Sb", "3a", 0, 0, 0.576]], "relaxed_in": "r²SCAN", "starting_structure": "a calculated one from the Alexandria database"}, "ground_state": {"method": "r²SCAN", "program": "dft", "energy_above_hull_meV_per_atom": 69, "magnetic_order": "none"}, "notes_on_the_results": {"notes": ["The plasma frequency is 7.25 eV in the ab plane and 6.64 along c, with a root mean square of 7.05. On their own k-mesh, these sums have 0.35 states per eV and atom at the Fermi level.", "The resistivity times λ is 10.6 × 10⁻¹⁶ Ω m² in the ab plane and 12.2 along c, with a harmonic mean of 11.1."]}, "run_times": {"this_property": ["r²SCAN single point with band energies, 3 runs (4 atoms, 500 k-points): from 13 s (bands at 98 k-points) to 27 s (bands at 320 k-points) on 4 vCPUs (AMD EPYC), summing to 57 s.", "BoltzTraP2, band interpolation and Boltzmann transport, 2 runs (4 atoms, 4 bands): 12 s (266 irreducible k-points) and 13 s (98 irreducible k-points) on 4 vCPUs (AMD EPYC).", "Together these used 5.5 vCPU-minutes."]}}